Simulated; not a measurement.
{"material": "CuAu(101) on NaCl(110) (rock salt structure)", "family": "metal films on oxides and halides", "design": {"metal": "CuAu(101)", "substrate": "NaCl(110)"}, "interface": "CuAu(101) on NaCl(110) (rock salt structure)", "metal_structure": "L1₀", "model": "A clean film on a clean face, at 0 K. It is strained to a common cell with at least six of its atoms to a layer, and never to a smaller one or a multiple of that, even where the two lattices match, so it usually meets the face at many different sites. The work of adhesion is the work to part them, or twice the metal's surface energy if that is less. The contact angle follows from it by the Young–Dupré equation.", "method": "r²SCAN+rVV10 with PAW at 450 eV, in the DFT code. The learned potential PET-MAD searched for the face's reconstruction and the film's placing, and DFT relaxed the lowest that it found, with the ceramic's lower half held and the film's outer layers rigid. There is no dipole correction. Each material's crystal and surface energy, and an insulator's band edges, were calculated once beforehand, and aren't among this design's timed runs.", "check_against_measurements": {"summary": "The work of adhesion was compared with published wetting, mostly read at second hand (Harding 1970, Ogino 1973, Li 1992, Gladkikh 2015, and others). Nearly all is of liquid drops, whose works were divided by 0.78, the median ratio of the liquids' measured tensions to the calculated surface energies. On 46 pairs, changes were 0.73 J/m² off, against 0.84 for predicting none, but changes of substrate alone were no better than predicting none, and Fe, Co and Ni on silica came out about 1 J/m² too low. So the least change is supported only for a change of metal. A single contact angle, fitted to all pairs, does better, at 0.60. Pairs that reacted in the laboratory were left out, though some are allowed here, such as Ti on MgO. The angle was not scored, and the height and the barrier are unchecked. Three pairs that were found later, on Y₂O₃ and BaTiO₃, were missed by 0.4 to 0.6 J/m², and leave those figures nearly as they are. Only 16 of the listed crystals were compared, so the rest are unchecked, as are films of Sb, Bi and compounds.", "properties": {"work of adhesion": {"bar": "missed, with an error in a change of 0.73 J/m² where at most 0.45 was allowed, and 73% of signs right where 80% were needed", "least_change_taken_as_resolved": "0.8 J/m²"}}, "failed": {"a work of adhesion's change between two substrates": "an error in a change of 0.68 J/m², against a bar of 0.45 and 0.60 for predicting no change"}}, "warnings": ["The film is perfectly ordered, and none of its elements is let gather at a face. Its contact angle is only formal."], "work_of_adhesion_J_per_m2": 0.5, "work_to_part_J_per_m2": 0.5, "work_to_part_before_sides_relax_J_per_m2": 0.55, "work_to_part_by_PET_MAD_J_per_m2": 0.29, "given_back_as_sides_relax_J_per_m2": {"film": 0.03, "ceramic": 0.02}, "contact_angle_degrees": 130, "metal_surface_energy_J_per_m2": 1.41, "ceramic_surface_energy_mean_of_both_faces_J_per_m2": 0.47, "first_layer_above_highest_ceramic_atom_angstrom": 2.64, "first_layer_to_nearest_ceramic_atom": {"Au–Na": {"least_angstrom": 3.18, "mean_angstrom": 3.33, "film_atoms": 10, "film_atoms_near_the_least": 8, "near_means_within_angstrom": 0.35}, "Au–Cl": {"least_angstrom": 3.19, "mean_angstrom": 3.34, "film_atoms": 10, "film_atoms_near_the_least": 8, "near_means_within_angstrom": 0.35}, "Cu–Na": {"least_angstrom": 2.9, "mean_angstrom": 3.57, "film_atoms": 10, "film_atoms_near_the_least": 4, "near_means_within_angstrom": 0.35}, "Cu–Cl": {"least_angstrom": 2.53, "mean_angstrom": 3.46, "film_atoms": 10, "film_atoms_near_the_least": 3, "near_means_within_angstrom": 0.35}}, "in_the_top_angstrom_of_a_cell_of_the_bare_face": "1 Cl and 1 Na", "area_angstrom2": 131.5, "film_principal_strains": [0.0414, -0.0217], "angle_as_laid_between_film_shortest_in_plane_bond_and_face_shortest_repeat_degrees": 30.5, "k_mesh": [5, 1, 1], "electron_barrier_with_HSE06_edges_eV": 3.05, "ceramic_HSE06_gap_on_its_mesh_eV": 6.65, "barrier_range_over_the_middle_atoms_eV": 0.41, "barrier_definition": "The bulk's HSE06 conduction edge, lined up on the electrostatic potential at the slab's middle atoms, less the slab's r²SCAN+rVV10 Fermi level. The range is the span of those atoms' line-ups. That span is between single sites of a thin, relaxed slab, and isn't the mean's error. In 173 test designs the innermost atoms alone moved the mean by at most about 0.25 eV.", "bulk_HSE06_and_r2SCAN_edges_seconds_on_16_CPUs": 3, "crystals": ["CuAu is indexed in P4/mmm, with a = 2.845 Å, c = 3.533 Å, as DFT relaxed it. It started from the Crystallography Open Database's entry 9004223, which PET-MAD relaxed first."], "structure_relaxed_by_PET_MAD": {"cell_angstrom": [[0.0, 5.567, 0.0], [-23.62, 0.0, 0.0], [0.0, 0.0, 28.349]], "elements": ["Na", "Na", "Na", "Na", "Na", "Na", "Cl", "Cl", "Cl", "Cl", "Cl", "Cl", "Na", "Na", "Na", "Na", "Na", "Na", "Cl", "Cl", "Cl", "Cl", "Cl", "Cl", "Na", "Na", "Na", "Na", "Na", "Na", "Cl", "Cl", "Cl", "Cl", "Cl", "Cl", "Na", "Na", "Na", "Na", "Na", "Na", "Cl", "Cl", "Cl", "Cl", "Cl", "Cl", "Na", "Na", "Na", "Na", "Na", "Na", "Cl", "Cl", "Cl", "Cl", "Cl", "Cl", "Cu", "Cu", "Cu", "Cu", "Cu", "Cu", "Cu", "Cu", "Cu", "Cu", "Au", "Au", "Au", "Au", "Au", "Au", "Au", "Au", "Au", "Au", "Cu", "Cu", "Cu", "Cu", "Cu", "Cu", "Cu", "Cu", "Cu", "Cu", "Au", "Au", "Au", "Au", "Au", "Au", "Au", "Au", "Au", "Au", "Cu", "Cu", "Cu", "Cu", "Cu", "Cu", "Cu", "Cu", "Cu", "Cu", "Au", "Au", "Au", "Au", "Au", "Au", "Au", "Au", "Au", "Au", "Cu", "Cu", "Cu", "Cu", "Cu", "Cu", "Cu", "Cu", "Cu", "Cu", "Au", "Au", "Au", "Au", "Au", "Au", "Au", "Au", "Au", "Au"], "positions_angstrom": [[-17.72, 2.788, 5.679], [-13.784, 2.788, 5.679], [-9.847, 2.788, 5.679], [-5.91, 2.788, 5.679], [-1.974, 2.788, 5.679], [-21.657, 2.788, 5.679], [-17.708, 5.567, 5.5], [-13.771, 5.567, 5.5], [-9.835, 5.567, 5.5], [-5.898, 5.567, 5.5], [-1.961, 5.567, 5.5], [-21.644, 5.567, 5.5], [-19.673, 0.002, 7.423], [-15.737, 0.002, 7.423], [-11.8, 0.002, 7.423], [-7.864, 0.002, 7.423], [-3.927, 0.002, 7.423], [-23.61, 0.002, 7.423], [-19.683, 2.784, 7.505], [-15.747, 2.784, 7.505], [-11.81, 2.784, 7.505], [-7.873, 2.784, 7.505], [-3.937, 2.784, 7.505], [-0.0, 2.784, 7.505], [-17.715, 2.784, 9.481], [-13.778, 2.784, 9.481], [-9.842, 2.784, 9.481], [-5.905, 2.784, 9.481], [-1.968, 2.784, 9.481], [-21.651, 2.784, 9.481], [-17.715, 0.0, 9.481], [-13.778, 0.0, 9.481], [-9.842, 0.0, 9.481], [-5.905, 0.0, 9.481], [-1.968, 0.0, 9.481], [-21.651, 0.0, 9.481], [-19.645, 0.002, 11.406], [-15.764, 0.002, 11.405], [-11.886, -0.0, 11.455], [-7.93, -0.001, 11.519], [-3.9, -0.001, 11.526], [0.097, -0.001, 11.484], [-19.691, 2.785, 11.447], [-15.736, 2.785, 11.441], [-11.796, 2.782, 11.483], [-7.891, 2.782, 11.542], [-3.923, 2.782, 11.542], [0.014, 2.782, 11.508], [-17.704, 2.785, 13.31], [-13.794, 2.784, 13.344], [-9.879, 2.778, 13.43], [-5.905, 2.779, 13.424], [-1.934, 2.779, 13.428], [-21.598, 2.783, 13.385], [-17.7, 5.571, 13.31], [-13.897, 5.568, 13.379], [-10.096, 5.563, 13.582], [-5.942, 5.564, 13.532], [-1.751, 5.564, 13.555], [-21.435, 5.568, 13.466], [-39.236, 8.338, 16.254], [-34.503, 8.338, 16.278], [-29.771, 8.338, 16.299], [-25.08, 8.338, 16.301], [-43.967, 8.337, 16.267], [-39.209, 5.55, 16.203], [-34.426, 5.554, 16.055], [-29.731, 5.554, 16.039], [-25.061, 5.553, 16.045], [-43.985, 5.551, 16.134], [-41.546, 6.949, 16.157], [-36.784, 6.951, 16.161], [-32.04, 6.962, 16.156], [-27.377, 6.963, 16.137], [-46.299, 6.961, 16.162], [-41.548, 9.723, 16.157], [-36.782, 9.724, 16.162], [-32.041, 9.713, 16.153], [-27.377, 9.71, 16.134], [-46.299, 9.711, 16.161], [-41.068, 8.338, 18.388], [-36.336, 8.338, 18.393], [-31.625, 8.339, 18.407], [-26.907, 8.339, 18.398], [-45.801, 8.338, 18.402], [-41.057, 5.555, 18.393], [-36.324, 5.556, 18.39], [-31.609, 5.555, 18.385], [-26.895, 5.554, 18.37], [-45.791, 5.555, 18.386], [-38.69, 6.942, 18.422], [-33.968, 6.932, 18.407], [-29.253, 6.929, 18.418], [-24.543, 6.928, 18.417], [-43.43, 6.935, 18.413], [-38.69, 9.735, 18.424], [-33.968, 9.746, 18.406], [-29.254, 9.749, 18.418], [-24.544, 9.749, 18.416], [-43.43, 9.742, 18.414], [-38.227, 8.339, 20.633], [-33.503, 8.339, 20.633], [-28.78, 8.339, 20.633], [-24.056, 8.339, 20.633], [-42.951, 8.339, 20.633], [-38.227, 5.555, 20.633], [-33.503, 5.555, 20.633], [-28.78, 5.555, 20.633], [-24.056, 5.555, 20.633], [-42.951, 5.555, 20.633], [-40.589, 6.947, 20.633], [-35.865, 6.947, 20.633], [-31.141, 6.947, 20.633], [-26.418, 6.947, 20.633], [-45.313, 6.947, 20.633], [-40.589, 9.731, 20.633], [-35.865, 9.731, 20.633], [-31.141, 9.731, 20.633], [-26.418, 9.731, 20.633], [-45.313, 9.731, 20.633], [-40.086, 8.339, 22.849], [-35.362, 8.339, 22.849], [-30.638, 8.339, 22.849], [-25.914, 8.339, 22.849], [-44.81, 8.339, 22.849], [-40.086, 5.555, 22.849], [-35.362, 5.555, 22.849], [-30.638, 5.555, 22.849], [-25.914, 5.555, 22.849], [-44.81, 5.555, 22.849], [-37.724, 6.947, 22.849], [-33.0, 6.947, 22.849], [-28.276, 6.947, 22.849], [-23.552, 6.947, 22.849], [-42.448, 6.947, 22.849], [-37.724, 9.731, 22.849], [-33.0, 9.731, 22.849], [-28.276, 9.731, 22.849], [-23.552, 9.731, 22.849], [-42.448, 9.731, 22.849]]}, "structure_relaxed_by_DFT": {"cell_angstrom": [[0.0, 5.567, 0.0], [-23.62, 0.0, 0.0], [0.0, 0.0, 28.349]], "elements": ["Na", "Na", "Na", "Na", "Na", "Na", "Cl", "Cl", "Cl", "Cl", "Cl", "Cl", "Na", "Na", "Na", "Na", "Na", "Na", "Cl", "Cl", "Cl", "Cl", "Cl", "Cl", "Na", "Na", "Na", "Na", "Na", "Na", "Cl", "Cl", "Cl", "Cl", "Cl", "Cl", "Na", "Na", "Na", "Na", "Na", "Na", "Cl", "Cl", "Cl", "Cl", "Cl", "Cl", "Na", "Na", "Na", "Na", "Na", "Na", "Cl", "Cl", "Cl", "Cl", "Cl", "Cl", "Cu", "Cu", "Cu", "Cu", "Cu", "Cu", "Cu", "Cu", "Cu", "Cu", "Au", "Au", "Au", "Au", "Au", "Au", "Au", "Au", "Au", "Au", "Cu", "Cu", "Cu", "Cu", "Cu", "Cu", "Cu", "Cu", "Cu", "Cu", "Au", "Au", "Au", "Au", "Au", "Au", "Au", "Au", "Au", "Au", "Cu", "Cu", "Cu", "Cu", "Cu", "Cu", "Cu", "Cu", "Cu", "Cu", "Au", "Au", "Au", "Au", "Au", "Au", "Au", "Au", "Au", "Au", "Cu", "Cu", "Cu", "Cu", "Cu", "Cu", "Cu", "Cu", "Cu", "Cu", "Au", "Au", "Au", "Au", "Au", "Au", "Au", "Au", "Au", "Au"], "positions_angstrom": [[-17.72, 2.788, 5.679], [-13.784, 2.788, 5.679], [-9.847, 2.788, 5.679], [-5.91, 2.788, 5.679], [-1.974, 2.788, 5.679], [-21.657, 2.788, 5.679], [-17.708, 5.567, 5.5], [-13.771, 5.567, 5.5], [-9.835, 5.567, 5.5], [-5.898, 5.567, 5.5], [-1.961, 5.567, 5.5], [-21.644, 5.567, 5.5], [-19.673, 0.002, 7.423], [-15.737, 0.002, 7.423], [-11.8, 0.002, 7.423], [-7.864, 0.002, 7.423], [-3.927, 0.002, 7.423], [-23.61, 0.002, 7.423], [-19.683, 2.784, 7.505], [-15.747, 2.784, 7.505], [-11.81, 2.784, 7.505], [-7.873, 2.784, 7.505], [-3.937, 2.784, 7.505], [-0.0, 2.784, 7.505], [-17.715, 2.784, 9.481], [-13.778, 2.784, 9.481], [-9.842, 2.784, 9.481], [-5.905, 2.784, 9.481], [-1.968, 2.784, 9.481], [-21.651, 2.784, 9.481], [-17.715, 0.0, 9.481], [-13.778, 0.0, 9.481], [-9.842, 0.0, 9.481], [-5.905, 0.0, 9.481], [-1.968, 0.0, 9.481], [-21.651, 0.0, 9.481], [-19.66, -0.001, 11.434], [-15.767, 0.001, 11.432], [-11.874, -0.0, 11.472], [-7.947, -0.001, 11.547], [-3.908, -0.001, 11.546], [0.085, -0.002, 11.519], [-19.694, 2.783, 11.437], [-15.744, 2.784, 11.43], [-11.792, 2.783, 11.466], [-7.89, 2.782, 11.522], [-3.944, 2.782, 11.519], [-0.016, 2.782, 11.483], [-17.71, 2.783, 13.317], [-13.795, 2.784, 13.338], [-9.869, 2.781, 13.424], [-5.911, 2.782, 13.416], [-1.97, 2.78, 13.407], [-21.638, 2.78, 13.366], [-17.716, 5.568, 13.312], [-13.859, 5.568, 13.335], [-10.066, 5.564, 13.54], [-5.962, 5.565, 13.518], [-1.827, 5.564, 13.522], [-21.53, 5.564, 13.392], [-39.353, 8.338, 16.257], [-34.625, 8.338, 16.27], [-29.88, 8.338, 16.293], [-25.179, 8.338, 16.292], [-44.084, 8.338, 16.268], [-39.335, 5.552, 16.236], [-34.517, 5.553, 16.066], [-29.813, 5.554, 16.037], [-25.146, 5.554, 16.042], [-44.08, 5.552, 16.162], [-41.649, 6.953, 16.168], [-36.883, 6.95, 16.165], [-32.132, 6.961, 16.175], [-27.455, 6.964, 16.161], [-46.381, 6.961, 16.163], [-41.65, 9.72, 16.17], [-36.883, 9.726, 16.166], [-32.131, 9.715, 16.174], [-27.455, 9.711, 16.16], [-46.381, 9.714, 16.164], [-41.096, 8.336, 18.382], [-36.366, 8.336, 18.379], [-31.656, 8.337, 18.399], [-26.936, 8.338, 18.393], [-45.832, 8.337, 18.387], [-41.092, 5.554, 18.376], [-36.36, 5.554, 18.37], [-31.646, 5.554, 18.376], [-26.929, 5.553, 18.363], [-45.829, 5.554, 18.369], [-38.716, 6.941, 18.401], [-34.003, 6.932, 18.381], [-29.285, 6.928, 18.391], [-24.572, 6.928, 18.388], [-43.458, 6.935, 18.392], [-38.716, 9.732, 18.402], [-34.003, 9.743, 18.381], [-29.285, 9.746, 18.391], [-24.571, 9.747, 18.388], [-43.458, 9.739, 18.394], [-38.162, 8.337, 20.581], [-33.438, 8.337, 20.581], [-28.714, 8.337, 20.581], [-23.99, 8.337, 20.581], [-42.886, 8.337, 20.581], [-38.162, 5.554, 20.581], [-33.438, 5.554, 20.581], [-28.714, 5.554, 20.581], [-23.99, 5.554, 20.581], [-42.886, 5.554, 20.581], [-40.524, 6.946, 20.581], [-35.8, 6.946, 20.581], [-31.076, 6.946, 20.581], [-26.352, 6.946, 20.581], [-45.248, 6.946, 20.581], [-40.524, 9.729, 20.581], [-35.8, 9.729, 20.581], [-31.076, 9.729, 20.581], [-26.352, 9.729, 20.581], [-45.248, 9.729, 20.581], [-40.021, 8.337, 22.797], [-35.297, 8.337, 22.797], [-30.573, 8.337, 22.797], [-25.849, 8.337, 22.797], [-44.745, 8.337, 22.797], [-40.021, 5.554, 22.797], [-35.297, 5.554, 22.797], [-30.573, 5.554, 22.797], [-25.849, 5.554, 22.797], [-44.745, 5.554, 22.797], [-37.659, 6.946, 22.797], [-32.935, 6.946, 22.797], [-28.211, 6.946, 22.797], [-23.487, 6.946, 22.797], [-42.383, 6.946, 22.797], [-37.659, 9.729, 22.797], [-32.935, 9.729, 22.797], [-28.211, 9.729, 22.797], [-23.487, 9.729, 22.797], [-42.383, 9.729, 22.797]]}, "run_times": ["search of a film's placings with PET-MAD (140 atoms): 87 s on 16 vCPUs (AMD EPYC).", "r²SCAN+rVV10 relaxation of a slab, 5 runs (60 to 140 atoms): 26 to 192 s each on 16 vCPUs (AMD EPYC).", "r²SCAN+rVV10 levels of a slab (140 atoms): 97 s on 16 vCPUs (AMD EPYC)."]}